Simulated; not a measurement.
{"step": "Ti(CH3)2Cp2* → Ti(cyclo[CCHCHCHCH])(CH3)2(Cp)* + H*", "abbreviations": {"Cp": "cyclopentadienyl, C5H5"}, "face": "C49-TiSi₂(021)", "about": "Part of a network of reactions for the thermal atomic layer deposition of TiSi2 on itself. The slab was cut from the crystal at rev-vdW-DF2's lattice (a = 3.537, b = 13.585, c = 3.572 Å), and is 8.6 Å thick, with its lowest 56% of atoms held and Si outermost. In rev-vdW-DF2 it had the lowest surface energy, by only 0.1%, of 34 endings of 9 low-index faces that aren't polar, each in its smallest cell, at chemical potentials midway between those of the film's equilibria with its two neighbouring solids. In rev-vdW-DF2's tests of this slab with Cl, CO and an adatom, a finer k-mesh than the energies' moved an energy of adsorption by up to 0.010 eV (0.7%), a wider cell (where the site was the same) by 0.01 eV (0.8%), and more held layers by 0.04 eV (3.3%), where the percentages are of those energies' mean size. By rev-vdW-DF2's static energies this ending would take up more Si even at the film's Si-poor limit, so a lone fragment here binds to a face that would probably be partly covered. The solid TiSi2 of a cycle's reactions is the usual form, against which this one's static energy is -0.015 eV an atom in rev-vdW-DF2. The film is taken to be this form of the crystal, though it may grow in another, or be amorphous.", "method": "Plane-wave PAW DFT in our DFT code. rev-vdW-DF2 made the structures and vibrations, from starts that learned potentials proposed, and r²SCAN+rVV10, optB88-vdW and RPBE are single points on those structures. optB88-vdW is close kin to rev-vdW-DF2, so their agreement shows little, and RPBE has no dispersion, so it binds large fragments too weakly. A star marks what is adsorbed. Each fragment is alone in its cell on a clean face, where a film that grows is crowded and rough. Energies are electronic, with no zero-point energy unless they say so. The slab is Ti42Si84, with its lowest 70 atoms held, in a cell of 1.90 nm² by 27.5 Å, with a dipole correction. Its k-mesh is 2×2 shifted for structures and 2×2 shifted for energies, which are extrapolated from a Gaussian smearing of 0.2 eV. Each energy had a search for lower electronic states. rev-vdW-DF2's also tested for a magnet, and the other methods have spin only where it found one. Wavenumbers are with the slab held still, so by the reduced mass the stretch of a bond to one of its atoms is too low, by up to about half where that atom is much the lighter. Reactants and products are each at their lowest found, and apart, from runs that aren't among those timed here. For a metal complex that any cycle doses, a whole silane, H2, O2, O3 and N2O, that is only among the forms in which it lands from the gas. Free molecules and solids were relaxed in rev-vdW-DF2 too, in cells and meshes of their own, and each method has one cutoff for them and the slab. Atoms count as bonded within 1.22 times the sum of their covalent radii plus 0.1 Å, and hollows of different stacking aren't told apart.", "search": "The learned potential PET-MAD began 18 scans and 40 guesses with the bonds half made, and refined the lowest, which it also tried at 24 other places. Another learned potential climbed from 32 copies of the lowest tops. A second search began from a low pose of Ti(CH3)2Cp2* that DFT had relaxed, and DFT also tried pulling that apart. DFT tried 5 of the lowest paths, and a lower one may exist. Moves between sites and conformers are taken to be faster than the step. One calculator jumped between all these structures, which is the likely cause of any warning on its trajectory's energy.", "known_errors": ["Against 15 barriers of small molecules on Ru, Rh, Ir and NiAl, derived from measurements (three are those of functionals that match molecular beams, one of them RPBE), the mean absolute error was 0.41 eV (46% of the mean size) in rev-vdW-DF2, 0.50 (55%) in r²SCAN+rVV10, 0.35 (39%) in optB88-vdW and 0.16 (18%) in RPBE. On average rev-vdW-DF2 put the 7 from the gas 0.56 eV (77%) too low, the 5 splittings on the surface 0.29 eV (31%) too low and the 3 recombinations 0.28 eV (22%) too high. In rev-vdW-DF2, 29 differences between them of over 0.2 eV (0.87 on average) were 58% off, and 86% had the right sign. So rev-vdW-DF2 missed our pass mark (0.2 eV and 25%, with differences under 50% off and 85% right in sign). RPBE met it. Trends between faces are barely tested. No measured case had a halogen, a precursor or a large ligand, or was on Mo or a silicide.", "In all 26 whole reactions that were checked against tabulated enthalpies (of metal halides, carbonyls and RuO₄), all four methods put the way from the gaseous precursor to the film too far uphill, by a mean 1.6 to 1.9 eV a molecule (47% to 57% of the mean size). Their spread doesn't show this error, and how it's shared among the steps is unknown.", "A random 162 steps were searched again on PET-MAD alone, about three times as hard and from another seed. In rev-vdW-DF2 its top was over 0.1 eV lower (about 14% of a typical barrier) in 24, and that much higher in 11. Only 10 of the lower ones were converged saddles that lead to the products, and those were at most 0.5 eV lower.", "As a test of the program alone, VASP made r²SCAN+rVV10 single points on the same structures for 1099 steps of smaller fragments without spin. Its barriers differed from our DFT code's by a mean 0.004 eV (0.6% of their mean size), and by at most 0.03."], "outcome": "The top is a saddle that was converged on DFT's forces, with a negative curvature along its mode. DFT relaxations from its two sides gave the structures before and after it. Those could stop at 0.05 eV/Å, so either may be a shelf and no true minimum.", "top_above_the_reactants_eV": {"r²SCAN+rVV10": 1.6, "optB88-vdW": 1.52, "RPBE": 1.83}, "top_above_the_free_molecule_eV": {"r²SCAN+rVV10": 0.19, "optB88-vdW": 0.21, "RPBE": 1.83, "signs": "agree"}, "reaction_energy_eV": {"rev-vdW-DF2": -0.12, "r²SCAN+rVV10": -0.13, "optB88-vdW": -0.15, "RPBE": 0.24, "range": "0.39 eV, 244% of their mean size (0.03 eV without RPBE)", "signs": "differ, but only by RPBE's"}, "rates": {"about": "By transition-state theory, at kT/h over the highest in free energy of the top and the two sides, with no tunnelling, diffusion or count of equivalent paths. Where two fragments meet, a constant is per site, and is to be multiplied by both coverages. The adsorbate's atoms vibrate harmonically on a rigid slab, with imaginary modes and those under 50 cm⁻¹ raised to that, which understates the entropy of what is loosely bound.", "°C": [200, 300, 400], "forward": {"rev-vdW-DF2_prefactor_over_the_top_at_300_°C_per_s": "1.2e+13", "log10_rate_constant_per_s": {"rev-vdW-DF2": [-0.4, 2.1, 3.8], "r²SCAN+rVV10": [-1.7, 1.0, 2.9], "optB88-vdW": [-0.8, 1.7, 3.5], "RPBE": [-4.2, -1.1, 1.2], "range": [3.8, 3.2, 2.6], "range_without_RPBE": [1.3, 1.1, 0.9]}}, "backward": {"rev-vdW-DF2_zero_point_change_to_the_top_eV": -0.07, "rev-vdW-DF2_prefactor_over_the_top_at_300_°C_per_s": "1.2e+13", "log10_rate_constant_per_s": {"rev-vdW-DF2": [-3.1, -0.2, 1.8], "r²SCAN+rVV10": [-4.7, -1.5, 0.7], "optB88-vdW": [-3.9, -0.9, 1.2], "RPBE": [-3.1, -0.2, 1.8], "range": [1.6, 1.3, 1.1], "range_without_RPBE": [1.6, 1.3, 1.1]}}, "from_the_gas": {"about": "Of an ideal gas that is trapped at every collision, and then either leaves or takes this step, on 15 sites a nm².", "collisions_per_site_and_s_at_10_Pa": [5600.0, 5100.0, 4700.0], "log10_chance_per_collision": {"rev-vdW-DF2": [-5.9, -5.6, -5.4], "r²SCAN+rVV10": [-5.6, -5.4, -5.2], "optB88-vdW": [-5.8, -5.5, -5.3], "RPBE": [-23.1, -19.8, -17.5], "range": [17.5, 14.4, 12.3], "range_without_RPBE": [0.3, 0.2, 0.2]}}}, "in_rev-vdW-DF2": {"apart": {"Ti(CH3)2Cp2*": "C to 1 Si and 1 Ti; H to 1 Ti", "Ti(cyclo[CCHCHCHCH])(CH3)2(Cp)*": "C to 1 Si and 1 Ti", "H*": "H to 1 Si"}, "along_the_path": {"before": {"eV_against_the_top_on_the_structures_mesh": -0.59, "parting_C28–H29_Å": 1.11, "bonded": "C to 1 Si"}, "top": {"eV_against_the_top_on_the_structures_mesh": 0.0, "parting_C28–H29_Å": 1.63, "bonded": "C to 1 Si and 1 Ti; H to 1 Ti"}, "after": {"eV_against_the_top_on_the_structures_mesh": -0.86, "parting_C28–H29_Å": 4.46, "bonded": "C to 1 Ti; C to 1 Si; H to 1 Si and 1 Ti"}}, "at_the_top": {"bonds_to_the_slab_Å": {"C28–Si(s)": [2.07], "C28–Ti(s)": [2.4], "H29–Ti(s)": [1.86]}, "own_bonds_Å": {"Ti1–C2": 2.15, "Ti1–C6": 2.15, "Ti1–C10": 2.37, "Ti1–C12": 2.4, "C10–C12": 1.42, "Ti1–C14": 2.42, "C12–C14": 1.42, "Ti1–C16": 2.41, "C14–C16": 1.41, "Ti1–C18": 2.37, "C10–C18": 1.42, "C16–C18": 1.42, "Ti1–C20": 2.45, "Ti1–C22": 2.37, "C20–C22": 1.41, "Ti1–C24": 2.43, "C22–C24": 1.42, "Ti1–C26": 2.52, "C24–C26": 1.4, "Ti1–C28": 2.63, "C20–C28": 1.47, "C26–C28": 1.46}, "bader_charge_e": -0.68, "bader_charges_e": {"Ti1": 1.71, "C2": -0.37, "C6": -0.4, "C10": -0.14, "C12": -0.11, "C14": -0.11, "C16": -0.12, "C18": -0.16, "C20": -0.2, "C22": -0.14, "C24": -0.1, "C26": -0.11, "C28": -0.67}, "work_function_eV": {"clean": 4.95, "with_it": 4.33}, "d_band_centre_of_the_bonded_atoms_when_clean_eV": 1.02, "largest_move_of_a_slab_atom_Å": 0.21, "wavenumbers_cm-1": "1016i 32 40 51 60 75 84 136 163 169 176 198 214 226 235 245 265 279 293 314 351 386 460 476 513 534 566 589 593 596 639 671 680 791 799 807 808 816 817 826 832 833 872 898 906 906 966 1009 1014 1042 1052 1055 1058 1094 1099 1121 1132 1134 1250 1255 1336 1368 1369 1373 1383 1391 1392 1398 1405 1414 1431 1435 2906 2921 2983 2998 3004 3021 3074 3098 3130 3132 3137 3145 3146 3157 3159", "structure_Å": "Ti1 0.00 0.00 3.55; C2 1.16 -0.39 5.32; H3 0.57 -0.93 6.08; H4 2.01 -1.01 5.02; H5 1.54 0.53 5.78; C6 -0.09 -2.10 3.10; H7 0.93 -2.48 2.93; H8 -0.51 -2.62 3.98; H9 -0.71 -2.36 2.23; C10 -1.56 1.69 4.13; H11 -1.27 2.73 4.04; C12 -1.41 0.88 5.28; H13 -0.97 1.18 6.23; C14 -1.91 -0.41 4.98; H15 -1.89 -1.27 5.64; C16 -2.37 -0.40 3.64; H17 -2.81 -1.24 3.11; C18 -2.15 0.90 3.11; H19 -2.41 1.23 2.11; C20 0.49 1.63 1.78; H21 -0.33 2.29 1.49; C22 1.35 1.82 2.88; H23 1.36 2.69 3.54; C24 2.24 0.71 2.93; H25 3.04 0.57 3.65; C26 1.90 -0.18 1.90; H27 2.40 -1.12 1.70; C28 0.83 0.38 1.08; H29 -0.55 -0.40 0.69; Ti(s) 0.23 -0.67 -0.98; Si(s) 1.60 1.53 -0.46"}}, "notes": ["Ti(CH3)2Cp2* is taken as it lands from the gas, with no full bond from its Ti to the slab. A form with one may be much lower, and may be the one in which it lands on another face.", "Whatever has over nine atoms other than H is in a wider cell than the rest. Each energy is taken against its own cell's clean slab."], "run_times": ["a search for a fragment's poses with the learned potential PET-MAD (155 atoms): 1,747 s on 16 vCPUs (AMD EPYC).", "a search for a step's saddles with the learned potential PET-MAD, 2 runs (155 atoms): 1,404 to 1,684 s each on 16 vCPUs (AMD EPYC, Intel Xeon).", "rev-vdW-DF2 search for a saddle and its ends in our DFT code, with the learned potential PET-MAD choosing the steps, 4 runs (155 atoms): 1,804 to 32,633 s each on 16 vCPUs (AMD EPYC, Intel Xeon).", "rev-vdW-DF2 relaxation of a slab in our DFT code (126 atoms): 64 s on 16 vCPUs (AMD EPYC).", "rev-vdW-DF2 single point on a slab in our DFT code, with a search for lower electronic states, 3 runs (126 to 155 atoms): 142 to 295 s each on 16 vCPUs (AMD EPYC, Intel Xeon).", "r²SCAN+rVV10 single point on a slab in our DFT code, with a search for lower electronic states, 2 runs (126 to 155 atoms): 194 to 318 s each on 16 vCPUs (AMD EPYC, Intel Xeon).", "optB88-vdW single point on a slab in our DFT code, with a search for lower electronic states, 2 runs (126 to 155 atoms): 106 to 140 s each on 16 vCPUs (Intel Xeon).", "RPBE single point on a slab in our DFT code, with a search for lower electronic states, 2 runs (126 to 155 atoms): 38 to 64 s each on 16 vCPUs (AMD EPYC).", "searches for saddles and their ends with a learned potential, and not DFT (155 atoms): 28 s on one shared H100.", "rev-vdW-DF2 force constants of an adsorbate by finite differences in our DFT code, 5 runs (155 atoms): 1,489 to 2,186 s each on 16 vCPUs (AMD EPYC, Intel Xeon)."]}